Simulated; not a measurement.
{"formula": "KRaAmWO6", "space_group": "F-43m", "property": "magnetic ordering temperature, exchange couplings and magnons", "method": {"name": "r²SCAN fit to collinear orders' energies, with a classical Monte Carlo", "program": "The DFT code and UppASD 6.0.2", "known_error": "Our tests had too few crystals with such spins to give its error."}, "notes": ["These values belong to the calculated collinear order, which may well not be the real one, and another order would have others.", "The couplings are from the energies of collinear orders, with the relaxed crystal held. 10 runs were made, in cells of up to 40 atoms. The k-meshes have 32 to 64 points. The order's distortion, which is averaged out of the structure, is left out of these runs too. It lowers the calculated order, so the model can understate that order's stability and its ordering temperature.", "The Curie–Weiss temperature is much rougher than an ordering temperature, and can have the wrong sign where couplings compete.", "With the same couplings, quantum spins S would have mean-field and Curie–Weiss temperatures (S + 1)/S times as large as these classical ones.", "The remaining notes are on the crystal's structure and ground state.", "Nearly all the compounds of Am and Ra from which the hull is built are copies of like elements' compounds, so a missing competing phase is likelier than usual.", "A partly filled 5f shell has several states in r²SCAN, and a calculation can end in one that is up to 0.1 eV per atom above the lowest, with another gap and another ranking of the magnetic orders. In our tests against measurement, r²SCAN bound trivalent americium too weakly, by about 0.8 eV for each Am atom, and tetravalent by 0.4. So it can make americium divalent where it really isn't.", "The ground state's moments on americium are the spins alone, without the orbital moments that spin–orbit coupling brings. In trivalent americium, the usual kind, the orbital moment cancels the spin, so americium may really have no moment.", "r²SCAN puts the filled 5f levels of americium too high and the empty ones too low, so the real gap may be much wider than r²SCAN's, as it was by 1.5 to 2 eV in our tests of three dioxides.", "r²SCAN can choose the wrong magnetic order, or give one to a crystal that really has none."], "caution": "Some of these results are doubtful; see the notes after them.", "values": {"curie_temperature_K": null}, "structure": {"cell": {"a": 8.514}, "sites": [["K", "4a", 0, 0, 0], ["Ra", "4b", 0.5, 0.5, 0.5], ["Am", "4c", 0.25, 0.25, 0.25], ["W", "4d", 0.75, 0.75, 0.75], ["O", "24g", 0.5231, 0.25, 0.25]], "relaxed_in": "r²SCAN", "starting_structure": "a guess, made by putting other elements into another crystal's structure, with its cell estimated from like compounds, by learned potentials and a fit to DFT's volumes"}, "ground_state": {"method": "r²SCAN", "program": "dft", "energy_above_hull_meV_per_atom": 19, "magnetic_order": "ferromagnetic", "kind_of_order_is_decided_in_this_method": false}, "notes_on_the_results": {"notes": ["The fit is too poor for any of the figures below to be given as a value. Such a misfit comes from couplings of more than two spins, from orbitals that are filled differently in different orders, or from longer couplings than could be fitted.", "They are fitted to E = −Σ J e·e over pairs of unit vectors, so a positive J favours parallel spins. There are 2 couplings, out to 8.5 Å, which take in those of longer bonds. The fit misses the energies by 32 meV per spin, where those energies span 230 meV per spin. The spins are Am 6.0 μB, by the orders' net moments. Spin–orbit coupling is left out, and the functional describes the f moments of Am badly, so what follows may be far from the truth.", "The chief couplings in meV, each with the first atom's number of such neighbours: Am–Am −10.9 (12 at 6.02 Å), +31.4 (6 at 8.51 Å).", "All of one atom's couplings add up to: Am +57.5 meV.", "Cooled in UppASD, the model ends in a spiral or canted state, 87 meV per spin below this order. That gain is 75.2% of the cooled state's energy. In that state the Am–Am pairs at 6.02 Å that are parallel in this order have a mean cosine of −0.33.", "In a classical Monte Carlo (UppASD) the cooled state orders at 678 K, against 898 K in mean field. That state isn't the collinear order that was calculated. The order's stiffness depends on distant couplings, which stand in for all longer ones, so the Monte Carlo's figure is rough. The Curie–Weiss temperature is +222 K for these classical spins.", "The remaining notes are on the crystal's structure and ground state.", "The magnetic order is undecided, since the lowest states are too close to rank with confidence.", "A distortion to a lower symmetry strains the crystal by up to 1.3% and shifts atoms by up to 0.03 Å, which is averaged out in the structure that is given."]}, "run_times": {"this_property": ["r²SCAN single point, 4 runs (20 atoms, 64 k-points, spin-polarised): 78 s to 2.4 min each on 4 vCPUs (Intel Xeon), summing to 7.1 min.", "r²SCAN single point, 6 runs (40 atoms, spin-polarised): from 51 s (32 k-points) to 4.2 min (36 k-points) on 16 vCPUs, summing to 15 min.", "UppASD, classical Heisenberg Monte Carlo temperature scan with the model's ground state (1 spin and 9 couplings per cell, supercells of some thousands of spins): 19 s on 16 vCPUs (Intel Xeon).", "Together these used 4.5 vCPU-hours."]}}